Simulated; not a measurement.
{"formula": "Zn2(TeO3)Br2", "space_group": "Pccn", "property": "barrier to an ion's migration", "of": {"ion": "Zn", "charge": 2, "mechanism": "vacancy", "path": "the easiest"}, "method": {"name": "r²SCAN+rVV10 in a supercell, on paths from nudged elastic bands in the learned potential PET-MAD", "program": "The DFT code, with UPET 0.3.1 and ASE 3.30 for the paths", "known_error": "For doubly charged ions in crystals without moments we have compared only four barriers with measurements, which plain r²SCAN missed by 0.1 to 0.3 eV, three of them too low."}, "notes": ["The barrier is the least energy, above the lowest form of one isolated vacancy, at which the hops that were found join into an endless path. The energy to make the vacancy, its binding to other defects, and zero-point motion are left out.", "The supercell has 128 atoms and repeats every 13.0 Å, with the crystal's lattice held. The vacancy is made by removing Zn²⁺, against a uniform background charge, so no polaron goes with it.", "The potential's own figures and the size corrections come from structures that the learned potential PET-MAD relaxed and DFT didn't. The potential was trained on r²SCAN, and has no notion of charge.", "Each energy has its own size correction, for the strain between the defect and its periodic copies, which the potential finds in a cell of 256 atoms.", "An element's sites are numbered in the order in which the structure lists them.", "The search follows a limited number of forms and hops, and can miss a lower path.", "Fixed settings of the search for hops, unless a run says otherwise: BFGS relaxes the defect's forms to 0.015 eV/Å or for 150 steps, whichever comes first. Each hop is first relaxed halfway along, in up to 5 of the roomiest ways past the atoms in between. Only hops that may bear on a barrier, and a few more, get a band, by one of those ways. Another way gets one only if its middle lies below that band's top, so a lower way can be missed. A band starts with 5 to 9 images between its ends, and has springs of 1 eV/Å² and the improved tangent. FIRE moves it to 0.3 eV/Å or for 25 steps, and then, with its top image climbing and looser limits for the others, to 0.04 eV/Å or for 80 steps. A band that passes a resting place is split there. A top image that hasn't settled is then moved on its own, by BFGS. A hop is given up if its ends relax to other places, if over 0.12 eV/Å is left on its top image, or if an atom jumps over 2.2 Å between images. In a larger cell BFGS relaxes each form and saddle to 0.01 eV/Å or for 110 steps, with a saddle kept from moving along its unstable mode, or along its band if none is found. It counts as lost there if its fastest atom's distance to one of its 4 nearest neighbours changes by over 0.3 Å. Any band still running 120 minutes into the search is stopped, and so is any relaxation at 180 minutes.", "Fixed settings of the denser bands in PET-MAD: up to 12 hops that still have no saddle, and may decide the easiest path or the barrier that was asked for, get such bands from two starts, and keep the lower. Those have 7 to 35 images between their ends, whatever number the run has set, and springs of 5 eV/Å². FIRE moves them whole for up to 250 steps, and only then do their top images climb, by BFGS. They are given up 220 minutes into the search, and in this potential the search's other two limits on time are 180 minutes longer than usual.", "Fixed settings of DFT's correction of a hop: it takes up to 10 quasi-Newton steps, which start from the potential's force constants and move no atom over 0.2 Å. They end once the next is predicted to change the energy by under 0.02 eV, or 0.06 after the last that is allowed, and that change is added. A saddle whose first forces reach 0.15 eV/Å (rms) is also tested by a step off it, if any step is left.", "The values leave out spin–orbit coupling.", "The remaining notes are on the crystal's structure and ground state.", "The gap in r²SCAN+rVV10 is typically 20 to 30% too narrow, by our tests.", "With spin–orbit coupling a gap in r²SCAN+rVV10 is usually too narrow, so it needn't be nearer the real one than the gap without."], "caution": "Some of these results are doubtful; see the notes after them.", "structure": {"cell": {"a": 10.487, "b": 15.97, "c": 7.647}, "sites": [["Zn", "8e", 0.0089, 0.1078, 0.1591], ["Zn", "8e", 0.2361, 0.0237, 0.3998], ["Te", "8e", 0.0286, 0.0945, 0.7104], ["Br", "8e", 0.0877, 0.2122, 0.3471], ["Br", "8e", 0.2078, 0.6287, 0.4423], ["O", "8e", 0.0575, 0.0108, 0.3065], ["O", "8e", 0.0893, 0.0778, 0.94], ["O", "8e", 0.1895, 0.0535, 0.6447]], "relaxed_in": "r²SCAN+rVV10", "starting_structure": "a measured one from the Crystallography Open Database"}, "values": {"barrier_eV": 0.61, "path_crosses_the_crystal": "along c", "hops_calculated_in_DFT": [{"between": "Zn1 and Zn2", "length_Å": 3.59, "saddle_above_the_lowest_form_eV": 0.61}], "neighbours_of_the_moving_ion": {"at_the_limiting_saddle": "3 O at 1.81 to 2.00 Å", "nearest_other_atom_there": "Br at 2.83 Å", "nearest_O_there_had_they_not_moved": "1.28 to 2.02 Å", "nearest_O_when_it_is_on_its_lattice_site": "4 at 1.99 to 2.15 Å"}, "size_correction_in_the_barrier_eV": -0.01, "by_the_learned_potential_alone": {"barrier_eV": 0.6, "energies_along_the_limiting_hop_without_size_correction_eV": [0.06, 0.22, 0.57, 0.52, 0.5, 0.53, 0.61, 0.3, 0.21, 0.16], "limiting_hop_bows_by_Å": 0.7}}, "ground_state": {"method": "r²SCAN+rVV10", "program": "dft", "energy_above_hull_meV_per_atom": 0, "magnetic_order": "none"}, "notes_on_the_results": {"notes": ["As the potential relaxes it, without DFT, the vacancy is split, with one Zn between two empty sites, Zn1 and Zn2, that lie 3.30 Å apart (that Zn has 3 O at 1.91 to 1.99 Å and 1 Br at 2.35 Å). It is 0.15 eV higher at Zn1 and 0.19 eV higher at Zn2.", "The path also needs 2 other kinds of hop, with lower saddles, which this calculation left to the potential.", "In the potential, and before any correction for the cell's size, the limiting hop has a resting place on the way, 0.11 eV below the saddle.", "On the potential's vacancy and saddle, r²SCAN+rVV10 found forces of 0.06 eV/Å (rms). Relaxing them in r²SCAN+rVV10 moved atoms by up to 0.07 Å. That took 1 step for the vacancy and 1 step for the saddle.", "Of 27 candidate hops, the potential has a finished band for 19. With no correction for the cell's size, it has the limiting hop's top at 0.61 eV. The lowest hops that this calculation left to the potential are one from the split form on Zn1/Zn2 to Zn2, of 1.30 Å, with its top at 0.18 eV; one from the split form on Zn1/Zn2 to Zn1, of 2.27 Å, at 0.28 eV; one from Zn1 to Zn1, of 4.22 Å, at 0.65 eV. Those with no finished band include one from the split form on Zn1/Zn2 to the split form on Zn1/Zn2, in which 3 atoms move, by 4.73, 2.27 and 1.30 Å, whose roughly relaxed middle lies at 0.86 eV.", "By the potential alone, on structures that it relaxed and with its size corrections, joining hops into one network in the ac plane takes 0.06 eV more than its own easiest path.", "Joining hops into one network in all three directions takes 2.12 eV, by a calculation that rests partly on structures which only the potential relaxed. The search tries no hop longer than 6.3 Å, and the 2.12 eV hop is nearly that long, so it may have missed a lower path.", "To the potential this lattice is squeezed, with a mean pressure of 0.9 GPa, which can shift its own values.", "In the supercell the potential has 0.61 eV for the saddle that limits its own easiest path, and on the same structures, with no atom moved, a second potential, PET-OMat, has 0.62 eV.", "The remaining notes are on the crystal's structure and ground state.", "The ground state's band edges weren't searched for again with spin–orbit coupling, so its gap with that may be too wide."]}, "run_times": {"this_property": ["The learned potential PET-MAD, relaxations and nudged elastic bands for a vacancy's hops, then single points of the smaller cell in PET-OMat (127 atoms, at least 19 paths, minima and saddles relaxed again with 255 atoms): 64 min on 16 vCPUs (AMD EPYC).", "The learned potential PET-MAD, finite-difference Hessian to precondition DFT's steps, 2 runs (127 atoms): 2.2 min each on 4 vCPUs (Intel Xeon).", "r²SCAN+rVV10 single point, 4 runs (127 atoms, 1 k-point, charged cell): 18 to 39 s each on 16 vCPUs, summing to 98 s.", "Together these used 18 vCPU-hours."]}}